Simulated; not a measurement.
{"formula": "CaBiVO5", "space_group": "P-1", "property": "elastic stiffness", "method": {"name": "r²SCAN, from the stresses under strains of about 1% with the atoms relaxed, at 0 K", "program": "dft", "known_error": "In our tests of r²SCAN on semiconductors and insulators without moments, the bulk modulus was typically 6% from the measured one (167 crystals), and the shear modulus 4%, mostly too high (57)."}, "notes": ["The constants are the independent ones, in Voigt's notation, with x along a and y in the plane of a and b.", "The first three moduli are a polycrystal's, as Hill's means of Reuss's and Voigt's bounds, and they give the sound speeds and the Debye temperature. The hydrostatic bulk modulus is a single crystal's, in the limit of zero pressure. The minimum conductivity is Cahill's estimate of what vibrations alone would carry in the same solid fully disordered, at high temperature, and isn't the crystal's.", "An elastically stable crystal can still have unstable vibrations.", "The values leave out spin–orbit coupling."], "caution": "Some of these results are doubtful; see the notes after them.", "structure": {"cell": {"a": 5.601, "b": 6.995, "c": 6.998, "alpha": 69.53, "beta": 66.89, "gamma": 84.25}, "sites": [["Ca", "2i", 0.115, 0.1258, 0.1862], ["Bi", "2i", 0.441, 0.2473, 0.4889], ["V", "2i", 0.2166, 0.6612, 0.123], ["O", "2i", 0.0422, 0.1852, 0.8036], ["O", "2i", 0.1641, 0.41, 0.2921], ["O", "2i", 0.2502, 0.68, 0.862], ["O", "2i", 0.2829, 0.0014, 0.4618], ["O", "2i", 0.479, 0.7626, 0.1175]], "relaxed_in": "r²SCAN", "starting_structure": "a calculated one from the Open Quantum Materials Database"}, "values": {"bulk_modulus_GPa": 51.2, "shear_modulus_GPa": 27.6, "young_modulus_GPa": 70.2, "poisson_ratio": 0.27, "elastically_stable": true, "elastic_constants_GPa": {"C11": 112, "C12": 21.0, "C13": 37.4, "C22": 99.6, "C23": 29.6, "C33": 105, "C44": 30.1, "C55": 43.3, "C66": 24.3, "C14": -0.7, "C15": 5.0, "C16": -9.5, "C24": -11.0, "C25": 3.2, "C26": 4.6, "C34": -2.8, "C35": -17.4, "C36": -21.4, "C45": -21.0, "C46": 3.9, "C56": -7.3}, "density_g_per_cm3": 5.35, "hydrostatic_bulk_modulus_GPa": 47.6, "bulk_modulus_bounds_GPa": [47.6, 54.8], "shear_modulus_bounds_GPa": [20.4, 34.8], "universal_anisotropy_index": 3.7, "bulk_over_shear_modulus": 1.86, "young_moduli_along_x_y_z_GPa": [92.4, 78.3, 51.0], "linear_compressibilities_along_x_y_z_per_TPa": [5.1, 6.17, 9.72], "longitudinal_sound_speed_km_per_s": 4.06, "transverse_sound_speed_km_per_s": 2.27, "mean_sound_speed_km_per_s": 2.53, "debye_temperature_K": 307, "minimum_lattice_thermal_conductivity_W_per_m_K": 0.8}, "ground_state": {"method": "r²SCAN", "program": "dft", "energy_above_hull_meV_per_atom": 10, "magnetic_order": "none"}, "notes_on_the_results": {"notes": ["The crystal is so anisotropic that its polycrystal's shear modulus, and what follows from that, is only a rough guide.", "The remaining notes are on the crystal's structure and ground state.", "The crystal lies 10 meV per atom above another structure of this formula, a measured one (COD 2002619) in space group Pbca.", "Without spin–orbit coupling, a wide gap in r²SCAN of an oxide of Bi is typically within about 10% of the measured edge of absorption."]}, "run_times": {"this_property": ["r²SCAN relaxation in a fixed cell for the elastic constants, 13 runs (16 atoms, 80 k-points): from 13 s (4 steps) to 33 s (6 steps) on 16 vCPUs, summing to 4.1 min."]}}